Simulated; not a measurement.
{"formula": "Cu3Mg3(AsO4)4", "space_group": "P2_1/c", "property": "magnetic ground state among collinear orders", "method": {"name": "r²SCAN+U (U = 3 eV on Cu)", "program": "dft", "known_error": "It can choose the wrong order, or give one to a crystal that really has none, and on three antiferromagnets of divalent Cu in our tests, r²SCAN with a U made the strongest coupling 1.3 to 1.9 times the measured one. Its competing phases and elements may have used any of our builds. Put on one zero, their energies agreed within 0.13 meV per atom in nine of ten, but about one magnetic run in fifty ended in another state."}, "notes": ["The moments are spins alone, and a site's is that within a sphere whose radius is about 0.4 of its atom's shortest bond.", "A label such as Cu1 counts that element's sites, in the structure's order.", "In our tests on ten oxides and oxychlorides of divalent Cu, the gap in r²SCAN with a U missed measured ones by 0.4 eV on average, and was from 1.0 too narrow to 0.4 too wide."], "caution": "Some of these results are doubtful; see the notes after them.", "values": {"magnetic_order": "ferrimagnetic", "kind_of_order_is_decided_in_this_method": false, "net_moment_μB_per_formula_unit": 1.0, "magnetisation_T": 0.037, "site_moments_μB": {"Cu1": -0.71, "Cu2": 0.73, "O1": -0.06, "O4": 0.05, "O5": 0.07, "O6": 0.03}, "list_of_orders": [{"order": "spins opposed in none of the other Cu1–Cu2 pairs at 3.59 Å, all of the bridged Cu1–Cu2 pairs at 3.60 Å, half of the Cu2–Cu2 pairs at 4.86 Å and all at 6.05 Å", "energy_meV_per_magnetic_atom": -4.8}, {"order": "spins opposed in none of the other Cu1–Cu2 pairs at 3.59 Å, all of the bridged Cu1–Cu2 pairs at 3.60 Å, half of the Cu2–Cu2 pairs at 4.86 Å and none at 6.05 Å", "energy_meV_per_magnetic_atom": -4.7}, {"order": "the ground state's order (spins opposed in all of the other Cu1–Cu2 pairs at 3.59 Å, all of the bridged Cu1–Cu2 pairs at 3.60 Å, none of the Cu2–Cu2 pairs at 4.86 Å and none at 6.05 Å)", "energy_meV_per_magnetic_atom": -4.3}, {"order": "parallel spins", "energy_meV_per_magnetic_atom": 0}]}, "structure": {"cell": {"a": 8.534, "b": 5.066, "c": 15.577, "beta": 112.08}, "sites": [["Cu", "2a", 0, 0, 0], ["Cu", "4e", 0.2981, 0.0019, 0.6232], ["Mg", "2d", 0.5, 0, 0.5], ["Mg", "4e", 0.1861, 0.5449, 0.7098], ["As", "4e", 0.0849, 0.4981, 0.8988], ["As", "4e", 0.4637, 0.5121, 0.3504], ["O", "4e", -0.0016, 0.1959, 0.1054], ["O", "4e", 0.0696, 0.7091, 0.0893], ["O", "4e", 0.1027, 0.0898, 0.3015], ["O", "4e", 0.2577, 0.0678, 0.4938], ["O", "4e", 0.3121, 0.5955, 0.2447], ["O", "4e", 0.346, 0.108, 0.1533], ["O", "4e", 0.4073, 0.6804, 0.4247], ["O", "4e", 0.4773, 0.1831, 0.3694]], "relaxed_in": "r²SCAN+U (U = 3 eV on Cu)", "starting_structure": "a calculated one from the Materials Project"}, "ground_state": {"method": "r²SCAN+U", "program": "dft", "energy_above_hull_meV_per_atom": 11}, "notes_on_the_results": {"notes": ["By their coarse meshes of k-points, the list's energies can be several meV off.", "The magnetic order is undecided, since the lowest states are too close to rank with confidence. One of them has opposed spins and no net moment, and the values are for another. Spins are opposed in all of the Cu1–Cu2 pairs at 3.59 Å and in none of the Cu2–Cu2 pairs at 4.86 Å.", "No state is clearly lower than this one, of those found from 21 collinear starts. The list's distances and energies, per Cu, are from rougher runs with fewer k-points, on the structure relaxed from parallel spins. With the full k-points, and relaxed only where that promised a gain, this state lies 4.3 meV per Cu below parallel spins. Relaxing this order promised next to no gain, so its structure is the one to which the parallel start relaxed. The gap depends on the order: in r²SCAN+U and on the same k-points, another state, with opposed spins and no net moment, has a gap that is 0.18 eV wider. The list leaves out further states, from −4.2 up.", "The electrons with a U may settle in several states, and this is the lowest that a search found in this cell."]}}